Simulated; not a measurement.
{"formula": "TlS", "space_group": "I4/mcm", "property": "dielectric response", "method": {"name": "r²SCAN perturbation theory for the field, and r²SCAN+rVV10 finite displacements for the vibrations, at 0 K", "program": "dft", "known_error": "In our tests against measurements, in r²SCAN, electronic permittivities of main-group and closed-shell compounds were typically 4% too high (65 crystals)."}, "notes": ["In our tests on crystals that have gaps under 1.5 eV and no Pb or Bi, the electronic permittivity was up to 40% off.", "The indices and the reflectance, at normal incidence, hold well below the gap and above the vibrations, and the polarisability is by Clausius and Mossotti's relation. A single permittivity is a mean over directions, and the single index and the reflectance follow from the mean electronic permittivity. The principal indices are listed lowest first, and the birefringence is their spread.", "Tensors have x along a and y in the plane of a and b, and a Born tensor is that of the atom at its site's listed position, with a row for each direction of the field. An element's sites are numbered in the structure's order.", "The listed frequencies are harmonic, at Γ and transverse, with each degenerate set given once. Stability away from Γ wasn't calculated.", "The values leave out spin–orbit coupling.", "The remaining notes are on the crystal's structure and ground state.", "Without spin–orbit coupling, a narrow gap in r²SCAN+rVV10 of a compound of Sb, Te, Hg or Tl can be too wide as well as too narrow."], "caution": "Some of these results are doubtful; see the notes after them.", "structure": {"cell": {"a": 7.761, "c": 6.855}, "sites": [["Tl", "4a", 0, 0, 0.25], ["Tl", "4b", 0, 0.5, 0.25], ["S", "8h", 0.1745, 0.6745, 0]], "relaxed_in": "r²SCAN+rVV10", "starting_structure": "a measured one from the Crystallography Open Database"}, "values": {"static_permittivity": null, "electronic_permittivity": 8.52, "ionic_permittivity": null, "refractive_index": 2.92, "principal_refractive_indices": [2.813, 2.813, 3.123], "birefringence": 0.31, "reflectance_below_the_gap": 0.24, "electronic_polarisability_Å3_per_formula_unit": 8.81, "static_permittivity_tensor": null, "electronic_permittivity_tensor": [[7.91, 0, 0], [0, 7.91, 0], [0, 0, 9.75]], "born_charges_e": [{"site": "Tl1", "mean": 2.26, "tensor": [[2.33, 0, 0], [0, 2.33, 0], [0, 0, 2.12]]}, {"site": "Tl2", "mean": 3.14, "tensor": [[2.55, 0, 0], [0, 2.55, 0], [0, 0, 4.33]]}, {"site": "S", "mean": -2.7, "tensor": [[-2.44, -0.15, 0], [-0.15, -2.44, 0], [0, 0, -3.22]]}], "infrared_active_frequencies_cm-1": [12, 56, 123, 197, 244], "permittivity_that_each_adds": null, "other_optical_frequencies_cm-1": [20, 47, 51, 105, 115, 139, 218, 233, 272, 304], "highest_polar_longitudinal_frequency_cm-1": 274}, "ground_state": {"method": "r²SCAN+rVV10", "program": "dft", "energy_above_hull_meV_per_atom": 0, "magnetic_order": "none"}, "notes_on_the_results": {"notes": ["The least direct gap is only 1.18 eV in r²SCAN+rVV10, whose gaps are usually too narrow, so the electronic permittivity and the figures that grow with it may be too large. In our tests r²SCAN's ε∞ was 7% above measurement in GaAs, but 29% in Cu₂O, whose band edge has d states.", "The static permittivity is too unsure to count as a result. A polar vibration, at 12 cm⁻¹, is too near zero to tell whether the crystal would distort, since for such a vibration a real frequency under 20 cm⁻¹ can't be told from an imaginary one. As calculated, the static permittivity would be 20.6 in the plane of a and b and 135 along c, with a mean of 58.7. The polar vibrations' mean frequency, weighted by what each adds and taken over inverse squares, is only roughly 14 cm⁻¹.", "The lowest optical vibration's kinetic energy is 90% Tl, and the highest one's 91% S.", "The structure's symmetry forbids piezoelectricity."]}, "run_times": {"this_property": ["r²SCAN+rVV10 finite-difference Γ-point phonons with their ground state, 2 runs (8 atoms): 71 s (5×5×5 k-mesh) and 1.7 min (8×8×8 k-mesh) on 16 vCPUs (Intel Xeon).", "r²SCAN DFPT permittivity and Born charges with their ground state (8 atoms, 5×5×5 k-mesh, further k-points of its own for the field's response): 29 s on 16 vCPUs (AMD EPYC).", "Together these used 54 vCPU-minutes."]}}